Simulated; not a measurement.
{"formula": "Na2AgAsO4", "space_group": "Pmn2_1", "property": "spin–orbit splittings at the band edges", "method": {"name": "r²SCAN with spin–orbit coupling", "program": "dft", "known_error": "In our tests on 11 semiconductors with no atom heavier than tellurium, r²SCAN's split-off energies were typically 5% under the measured ones (in Carrier and Wei, arXiv:cond-mat/0403409), while its gaps are usually too narrow, and its spin splittings have had only one test against measurement (Sakano et al., arXiv:1205.3005)."}, "notes": ["The bands, and so the gap, were made self-consistent with spin–orbit coupling, with no atom moved.", "Coordinates of k are in the reciprocal axes of the conventional cell.", "The remaining notes are on the crystal's structure and ground state.", "r²SCAN puts Cu's and Ag's filled d levels too high, so such a compound's gap is typically 0.8 to 1.5 eV too narrow, and can close."], "values": {"r²SCAN_gap_without_the_coupling_eV": 2.04, "r²SCAN_gap_with_the_coupling_eV": 2.0, "valence_top_at": "near k = (0.38, 0.5, 0)", "conduction_bottom_at": "Γ", "valence_spin_splitting_meV": 33, "conduction_spin_splitting_meV": 0, "conduction_spin_splitting_coefficient_α_eV_Å": "under 0.05"}, "structure": {"cell": {"a": 6.972, "b": 6.019, "c": 5.632}, "sites": [["Na", "4b", 0.2459, 0.1761, 0], ["Ag", "2a", 0, 0.3355, 0.4967], ["As", "2a", 0, 0.6772, 0.0046], ["O", "2a", 0, 0.4088, 0.9147], ["O", "2a", 0, 0.69, 0.3043], ["O", "4b", 0.1972, 0.8121, 0.9]], "relaxed_in": "r²SCAN", "starting_structure": "a calculated one from the Alexandria database"}, "ground_state": {"method": "r²SCAN", "program": "dft", "energy_above_hull_meV_per_atom": 5, "magnetic_order": "none"}, "notes_on_the_results": {"notes": ["Without the coupling, neither edge is a threefold level that lies clear of the other bands, so no split-off energy is given.", "Spins at the valence edge: the band's two branches lie 33 meV apart. The edge lies 0.113 Å⁻¹ from the zone-boundary point k = (0.5, 0.5, 0), where time reversal makes them meet, and 20 meV higher than the band there. The mean of the two branches is higher at the edge too, and without the coupling the edge already lies 0.08 Å⁻¹ from that point. So it has been moved by something besides the splitting, and no linear coefficient describes it. Close to that point the band's branches part by 2αk, with α of 0.38 eV Å along [1 0 0] and next to nothing across it, which doesn't count as the edge's.", "Spins at the conduction edge: the band's two branches lie within 1 meV of each other. Near Γ they have no splitting that is linear in k, or one with a coefficient under 0.05 eV Å. The fit gives about 0.007, which is too small to be resolved here."]}, "run_times": {"this_property": ["r²SCAN+SOC single point with band energies (16 atoms, 48 k-points, with a search for the band edges over many further k-points): 90 s on 16 vCPUs (Intel Xeon)."]}}